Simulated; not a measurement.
{"formula": "AgTe2O6", "space_group": "P-31m", "property": "orbital make-up of the electronic states", "method": {"name": "r²SCAN, with Löwdin's projections of the states", "program": "our DFT code", "known_error": "In our tests on 61 crystals, our DFT code and VASP agreed within 0.05 eV on a centre and 1 point on a share nine times in ten, but another choice of orbitals often changes a share by 10 to 60% of itself, and typically moves a centre by 0.1 eV, or by 0.3 for an early metal's d and 0.7 for a metal's p."}, "notes": ["Our DFT code projects the states on free atoms' orbitals, made orthogonal by Löwdin's method, and our own script averages over energy, so counts and shares are approximate.", "A shell's centre is the mean energy of the middle 80% of its filled states, over all its element's atoms, and its marks are the means around their 10% and 90% points. Its count includes its share of the bonds, so a formally empty shell has one too.", "What a shell has below the lowest energy that is counted, as in the 2s bands of N, O and F, is left out, so its count can be short.", "Energies are from the Fermi level, and states are counted down to −12 eV, or −17 for Te 5s. A shell may have gaps between its marks, so its centre is a mean and needn't be a level. Weight in a distant band can pull a mark far out, and the centre too.", "Densities of states are of both spins, and are converged to about 5%, except beside narrow peaks and in dips. Those at the Fermi level are averaged over about 0.1 eV, so beside a steep edge they take in its tail.", "The rest of the states lies in shells that aren't named, such as most elements' outer s, or in no orbital, as between the atoms. Most metals' empty p shells aren't projected on, so their neighbours' counts and shares take in part of that weight.", "These states are calculated without spin–orbit coupling, which would split Te 5p."], "values": {"filled_shells": {"Ag 4d": {"electrons_per_atom": 9.9, "centre_eV": -2.67, "lower_mark_eV": -4.2, "upper_mark_eV": -1.9}, "Te 5s": {"electrons_per_atom": 1.1, "centre_eV": -11.56, "lower_mark_eV": -14.3, "upper_mark_eV": -1.1}, "Te 5p": {"electrons_per_atom": 1.4, "centre_eV": -8.08, "lower_mark_eV": -9.2, "upper_mark_eV": -6.1}, "O 2p": {"electrons_per_atom": 4.8, "centre_eV": -5.38, "lower_mark_eV": -8.4, "upper_mark_eV": -3.4}}, "states_at_the_fermi_level_per_eV_per_atom": 0.16, "mean_states_per_eV_per_atom_in_ranges_from_the_fermi_level": {"−1.5 to 0 eV": 0.071, "−0.3 to 0 eV": 0.13, "0 to 0.3 eV": 0.22, "0 to 1.5 eV": 0.22}, "shares_at_the_fermi_level_percent": {"O 2p": 55, "Te 5s": 32, "Ag 4d": 4, "Te 5p": 1, "the rest": 8}, "states_at_the_fermi_level_per_eV_per_atom_of_its_element": {"Ag 4d": 0.056, "Te 5s": 0.24, "Te 5p": 0.006, "O 2p": 0.13}}, "structure": {"cell": {"a": 5.396, "c": 5.09}, "sites": [["Ag", "1a", 0, 0, 0], ["Te", "2d", "1/3", "2/3", 0.5], ["O", "6k", 0.3781, 0, 0.2886]], "relaxed_in": "r²SCAN", "starting_structure": "a calculated one from the Alexandria database"}, "ground_state": {"method": "r²SCAN", "program": "our DFT code", "energy_above_hull_meV_per_atom": 90, "magnetic_order": "none"}, "notes_on_the_results": {"notes": ["Within 1.5 eV of the Fermi level the density of states, per eV and atom and averaged over about 0.1 eV, is highest (0.35) at +0.95 eV. It stays above half of that from +0.73 to +1.38 eV. Within 1.5 eV of the Fermi level it is lowest (0.020) at −1.45 eV."]}, "run_times": {"this_property": ["Our DFT code, r²SCAN single point with density of states (9 atoms, 448 k-points, 2,548-point k-mesh for the density of states): 11 s on 16 vCPUs (AMD EPYC)."]}}